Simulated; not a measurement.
{"material": "P6₃/mmc Ti₃Al(10-10) on Fm-3m NbC(100)", "family": "joints between two conductors", "design": {"substrate": "NbC", "film": "Ti3Al", "fit": 1}, "method": "One abrupt interface between two stoichiometric slabs in vacuum, at 0 K, with the film strained to the substrate. Indices are on the axes of each space group's standard setting. Each crystal was relaxed beforehand in r²SCAN+rVV10 in VASP. The learned potential PET-MAD ranked its faces and endings, and with D3 chose the arrangement, and but for magnetic metals and some other magnets set the film's thinning and inner displacements and each slab's far face, which DFT holds as they are. r²SCAN+rVV10 in our DFT code (PAW, 480 eV, dipole correction) relaxed up to 6 Å on each side of the interface, and the same atoms of each slab alone, for up to three pairs of endings. The values are those of the pair with the highest work of separation less the cost of its two cuts, which is the potential's less what the bare slabs gain in DFT.", "check_against_measurements": {"summary": "The works were compared with published values for 30 pairs. The 6 pairs of solid elements, whose values rest on estimated surface energies, were 0.27 J/m² off (root mean square), but the 24 of a metal on a carbide, nitride or boride, mostly measured as liquid drops and then raised by 28% (the median by which the solid metals' calculated surface energies exceed their liquids' measured surface tensions), were 1.3 J/m² too high on average, and their differences hardly beat predicting none (1.15 against 1.26 J/m²). The work functions of 41 faces, nearly all of elements, were 0.31 eV off, and 0.11 eV too low on average. Works between other compounds, and the distance, are unchecked. About a fifth of the library was added after this comparison: most of its magnets, ordered alloys and semimetals, every crystal of over 24 atoms, and those with Pr, Nd or a noble gas.", "properties": {"work of separation": {"bar": "missed, with an error in a change of 1.18 J/m², against a bar of 0.45 and 1.44 for predicting no change", "least_change_taken_as_resolved": "1.45 J/m²"}, "contact potential": {"bar": "missed, with an error in a change of 0.41 eV, against a bar of 0.30 and 0.82 for predicting no change", "least_change_taken_as_resolved": "0.45 eV"}}}, "warnings": ["Nothing tests how far the two crystals would react in time, or whether this interface could be grown. Other faces, endings or oxygen contents can give very different values."], "substrate": {"formula": "NbC", "space_group": "Fm-3m", "lattice_lengths_A": [4.475, 4.475, 4.475], "face": "(100)", "cells_in_the_ending": 1, "outer_planes_before_relaxing": "NbC, NbC at 2.2 Å", "on_the_relaxed_bare_face": "each element's outermost atom lies at a depth of 0.0 Å for C and 0.2 Å for Nb", "bare_work_function_eV": 3.66}, "film": {"formula": "Ti3Al", "space_group": "P6_3/mmc", "lattice_lengths_A": [5.74, 5.74, 4.624], "face": "(10-10)", "cells_in_the_ending": 1, "outer_planes_before_relaxing": "Ti₂, TiAl at 0.8 Å, TiAl at 2.5 Å", "on_the_relaxed_bare_face": "each element's outermost atom lies at a depth of 0.0 Å for Ti and 0.7 Å for Al", "note": "The lattice lengths are the unstrained crystal's, and the bare levels the strained film's.", "bare_work_function_eV": 3.52}, "fit": "3 cells of Ti₃Al(10-10) on 8 of NbC(100), with [1-213] along [01-3], in 80.1 Å² and 168 atoms; the film is strained by +4.9% and −4.0% in the plane and +0.2% along its normal", "values": {"work_of_separation_J_per_m2": 3.32, "shortest_distance_across_A": 2.07, "contact_potential_eV": -0.13}, "standard_errors": {"work_of_separation_J_per_m2": 0.12, "contact_potential_eV": 0.37}, "definitions": {"work_of_separation_J_per_m2": "The energy to part the interface into two relaxed slabs, with the film still strained.", "shortest_distance_across_A": "The shortest distance between an atom of the substrate and one of the film.", "contact_potential_eV": "The film's work function less the substrate's, on the bare faces that join.", "standard_errors": "Rough allowances for tied endings, a field in a slab, charge in r²SCAN's bands or a semimetal's gap on the k-mesh. They aren't statistical, and leave out the method's own error."}, "search": ["the learned potential PET-MAD, with D3's dispersion, relaxed 32 placings of 2 pairs of endings, and has a work of separation of 3.70 J/m² for this one", "NbC ends, before relaxing and in one cell of its face, in NbC, NbC at 2.2 Å", "Ti₃Al ends, before relaxing and in one cell of its face, in Ti₂, TiAl at 0.8 Å, TiAl at 2.5 Å"], "other_endings": ["in the same DFT with Ti₃Al ending in TiAl, Ti₂ at 0.8 Å, Ti₂ at 2.5 Å, which ranks 0.10 J/m² behind: contact potential +0.60 eV and work of separation 3.09 J/m², with a bare work function of 4.26 eV for Ti₃Al and Ti–C nearest across (its joined cell's furthest atom, of C, moved 0.85 Å)", "another pair of endings ties with the first, in this ranking or in the potential's alone, so its values could have come first"], "bonding": "shortest distance across 2.07 Å (Ti–C, the film's atom first); contacts within 1.17 times their covalent radii and 0.7 Å of both atoms' shortest: Ti–C 17.5 per nm² at 2.07–2.57 Å, Ti–Nb 7.5 per nm² at 2.58–3.02 Å, Al–Nb 2.5 per nm² at 2.97 Å", "structure": {"cell_A": [[3.164, 6.329, 0.0], [-9.493, 6.329, 0.0], [0.0, 0.0, 40.32]], "symbols": "Nb C Nb C Nb C Nb C Nb C Nb C Nb C Nb C Nb C Nb C Nb C Nb C Nb C Nb C Nb C Nb C Nb C Nb C Nb C Nb C Nb C Nb C Nb C Nb C Nb C Nb C Nb C Nb C Nb C Nb C Nb C Nb C Nb C Nb C Nb C Nb C Nb C Nb C Nb C Nb C Nb C Nb C Nb C Nb C Nb C Nb C Nb C Nb C Ti Ti Al Ti Ti Al Ti Ti Ti Ti Al Ti Ti Al Ti Ti Ti Ti Al Ti Ti Al Ti Ti Ti Ti Al Ti Ti Al Ti Ti Ti Ti Al Ti Ti Al Ti Ti Ti Ti Al Ti Ti Al Ti Ti Ti Ti Al Ti Ti Al Ti Ti Ti Ti Al Ti Ti Al Ti Ti Ti Ti Al Ti Ti Al Ti Ti", "substrate_atoms": 96, "positions_from_the_learned_potential_A": [[-4.74, 7.91, 7.23], [-6.32, 6.33, 7.01], [-6.33, 6.33, 9.35], [-4.74, 7.91, 9.3], [-4.75, 7.91, 11.55], [-6.33, 6.33, 11.55], [-6.3, 6.34, 13.82], [-4.74, 7.91, 13.84], [-4.75, 7.91, 16.18], [-6.33, 6.33, 15.99], [-6.38, 6.29, 18.1], [-4.74, 7.91, 18.56], [-4.74, 11.08, 7.23], [-6.32, 9.49, 7.01], [-6.33, 9.49, 9.35], [-4.74, 11.07, 9.3], [-4.75, 11.08, 11.55], [-6.33, 9.49, 11.55], [-6.3, 9.5, 13.87], [-4.74, 11.08, 13.81], [-4.77, 11.07, 16.05], [-6.32, 9.49, 16.14], [-6.29, 9.57, 18.38], [-4.69, 11.1, 18.57], [-1.58, 4.75, 7.23], [-3.16, 3.16, 7.01], [-3.16, 3.16, 9.35], [-1.58, 4.75, 9.3], [-1.58, 4.75, 11.55], [-3.16, 3.16, 11.55], [-3.16, 3.19, 13.8], [-1.59, 4.75, 13.79], [-1.59, 4.78, 16.07], [-3.16, 3.16, 15.96], [-3.08, 3.09, 18.06], [-1.57, 4.68, 18.26], [-1.58, 7.91, 7.23], [-3.16, 6.33, 7.01], [-3.16, 6.33, 9.35], [-1.58, 7.91, 9.3], [-1.58, 7.91, 11.55], [-3.16, 6.33, 11.55], [-3.19, 6.33, 13.87], [-1.58, 7.9, 13.81], [-1.6, 7.89, 15.98], [-3.17, 6.33, 16.14], [-3.2, 6.25, 18.38], [-1.66, 7.97, 19.02], [-4.74, 4.75, 7.23], [-3.16, 9.49, 7.01], [-3.16, 9.49, 9.35], [-4.74, 4.75, 9.3], [-4.75, 4.75, 11.55], [-3.16, 9.49, 11.55], [-3.18, 9.48, 13.82], [-4.75, 4.74, 13.81], [-4.73, 4.75, 16.05], [-3.16, 9.49, 15.99], [-3.1, 9.53, 18.1], [-4.8, 4.71, 18.56], [-7.91, 7.91, 7.23], [-9.49, 6.33, 7.01], [-9.49, 6.33, 9.35], [-7.91, 7.91, 9.3], [-7.91, 7.91, 11.55], [-9.49, 6.33, 11.55], [-6.33, 12.64, 13.8], [-7.9, 7.92, 13.82], [-7.89, 7.93, 15.98], [-6.33, 12.66, 15.96], [-0.08, 0.08, 18.06], [-7.83, 7.85, 19.02], [1.59, 4.75, 7.23], [0.0, 3.16, 7.01], [0.0, 3.16, 9.35], [1.58, 4.75, 9.3], [1.58, 4.75, 11.55], [0.0, 3.16, 11.55], [0.02, 3.19, 13.81], [1.59, 4.74, 13.79], [1.59, 4.71, 16.07], [0.01, 3.17, 16.02], [0.04, 3.12, 18.2], [1.57, 4.82, 18.26], [-1.58, 1.58, 7.23], [0.0, 6.33, 7.01], [0.0, 6.33, 9.35], [-1.58, 1.58, 9.3], [-1.58, 1.58, 11.55], [0.0, 6.33, 11.55], [-0.01, 6.31, 13.82], [-1.58, 1.58, 13.74], [-1.58, 1.58, 15.93], [-0.0, 6.32, 16.02], [-0.04, 6.38, 18.2], [-1.58, 1.58, 18.19], [-2.44, 6.29, 33.3], [0.35, 7.41, 33.31], [0.01, 4.74, 32.62], [-2.63, 3.68, 32.49], [-1.05, 6.85, 31.01], [-1.58, 1.58, 30.91], [-1.34, 4.24, 30.11], [1.35, 5.25, 30.11], [0.3, 7.36, 28.45], [-2.4, 6.34, 28.45], [-2.63, 3.69, 27.61], [0.0, 4.74, 27.57], [-1.58, 1.58, 26.01], [-1.05, 6.85, 25.97], [1.29, 5.29, 25.13], [-1.28, 4.2, 25.13], [-2.27, 6.31, 23.5], [0.27, 7.41, 23.41], [0.01, 4.74, 22.66], [-2.61, 3.66, 22.66], [-1.04, 6.93, 20.91], [-1.58, 1.58, 20.48], [-1.41, 4.38, 20.3], [1.42, 5.11, 20.3], [-4.55, 10.51, 33.3], [-4.93, 5.3, 33.31], [-2.1, 8.96, 32.62], [-4.74, 7.9, 32.49], [-6.32, 4.74, 31.01], [-3.69, 5.8, 30.91], [-3.45, 8.46, 30.11], [-3.92, 3.14, 30.11], [-4.98, 5.25, 28.45], [-4.51, 10.56, 28.45], [-4.74, 7.9, 27.61], [-2.1, 8.96, 27.57], [-3.69, 5.8, 26.01], [-6.33, 4.74, 25.97], [-3.99, 3.18, 25.13], [-3.39, 8.42, 25.13], [-4.44, 10.53, 23.46], [-5.05, 5.28, 23.46], [-2.11, 8.96, 22.72], [-4.74, 7.91, 22.79], [-6.32, 4.75, 20.68], [-3.64, 5.83, 21.22], [-3.51, 8.38, 20.41], [-4.24, 3.33, 20.34], [-0.34, 2.07, 33.3], [-7.04, 9.52, 33.31], [-7.38, 6.85, 32.62], [2.64, 5.79, 32.49], [1.06, 2.63, 31.01], [-5.8, 10.02, 30.91], [-8.73, 6.35, 30.11], [-6.03, 7.36, 30.11], [-7.09, 9.47, 28.45], [-0.29, 2.12, 28.45], [2.64, 5.8, 27.61], [-7.38, 6.85, 27.57], [-5.8, 10.01, 26.01], [1.06, 2.63, 25.97], [-6.09, 7.4, 25.13], [-8.66, 6.31, 25.13], [-0.25, 2.08, 23.41], [-7.21, 9.51, 23.5], [-7.38, 6.85, 22.72], [2.62, 5.83, 22.66], [1.05, 2.56, 20.91], [-5.84, 9.99, 21.22], [-8.41, 6.16, 20.34], [-5.98, 7.44, 20.41]], "relaxed_positions_A": [[-4.74, 7.91, 7.23], [-6.32, 6.33, 7.01], [-6.33, 6.33, 9.35], [-4.74, 7.91, 9.3], [-4.75, 7.91, 11.55], [-6.33, 6.33, 11.55], [-6.32, 6.34, 13.81], [-4.75, 7.91, 13.79], [-4.75, 7.91, 16.09], [-6.32, 6.32, 15.98], [-6.4, 6.29, 18.09], [-4.75, 7.91, 18.54], [-4.74, 11.08, 7.23], [-6.32, 9.49, 7.01], [-6.33, 9.49, 9.35], [-4.74, 11.07, 9.3], [-4.75, 11.08, 11.55], [-6.33, 9.49, 11.55], [-6.32, 9.49, 13.8], [-4.75, 11.08, 13.78], [-4.76, 11.06, 15.99], [-6.33, 9.5, 16.08], [-6.3, 9.57, 18.32], [-4.68, 11.1, 18.61], [-1.58, 4.75, 7.23], [-3.16, 3.16, 7.01], [-3.16, 3.16, 9.35], [-1.58, 4.75, 9.3], [-1.58, 4.75, 11.55], [-3.16, 3.16, 11.55], [-3.16, 3.16, 13.79], [-1.58, 4.75, 13.76], [-1.58, 4.77, 16.02], [-3.16, 3.17, 15.96], [-3.09, 3.07, 18.04], [-1.58, 4.66, 18.25], [-1.58, 7.91, 7.23], [-3.16, 6.33, 7.01], [-3.16, 6.33, 9.35], [-1.58, 7.91, 9.3], [-1.58, 7.91, 11.55], [-3.16, 6.33, 11.55], [-3.17, 6.33, 13.8], [-1.59, 7.91, 13.78], [-1.62, 7.9, 15.93], [-3.17, 6.32, 16.08], [-3.2, 6.25, 18.32], [-1.64, 7.97, 19.04], [-4.74, 4.75, 7.23], [-3.16, 9.49, 7.01], [-3.16, 9.49, 9.35], [-4.74, 4.75, 9.3], [-4.75, 4.75, 11.55], [-3.16, 9.49, 11.55], [-3.17, 9.48, 13.81], [-4.75, 4.74, 13.79], [-4.74, 4.76, 15.99], [-3.18, 9.5, 15.98], [-3.09, 9.53, 18.09], [-4.81, 4.73, 18.62], [-7.91, 7.91, 7.23], [-9.49, 6.33, 7.01], [-9.49, 6.33, 9.35], [-7.91, 7.91, 9.3], [-7.91, 7.91, 11.55], [-9.49, 6.33, 11.55], [-6.33, 12.66, 13.79], [-7.9, 7.91, 13.78], [-7.87, 7.92, 15.93], [-6.33, 12.65, 15.96], [-0.07, 0.09, 18.04], [-7.85, 7.85, 19.04], [1.59, 4.75, 7.23], [0.0, 3.16, 7.01], [0.0, 3.16, 9.35], [1.58, 4.75, 9.3], [1.58, 4.75, 11.55], [0.0, 3.16, 11.55], [-0.0, 3.17, 13.78], [1.58, 4.75, 13.76], [1.58, 4.72, 16.02], [0.01, 3.17, 16.0], [0.02, 3.11, 18.16], [1.58, 4.83, 18.25], [-1.58, 1.58, 7.23], [0.0, 6.33, 7.01], [0.0, 6.33, 9.35], [-1.58, 1.58, 9.3], [-1.58, 1.58, 11.55], [0.0, 6.33, 11.55], [0.0, 6.33, 13.78], [-1.58, 1.58, 13.74], [-1.58, 1.58, 15.94], [-0.01, 6.32, 16.0], [-0.02, 6.38, 18.16], [-1.58, 1.58, 18.19], [-2.45, 6.29, 33.34], [0.34, 7.42, 33.35], [0.0, 4.75, 32.67], [-2.63, 3.69, 32.53], [-1.05, 6.86, 31.06], [-1.58, 1.58, 30.95], [-1.35, 4.24, 30.15], [1.35, 5.25, 30.15], [0.29, 7.37, 28.5], [-2.41, 6.34, 28.49], [-2.64, 3.69, 27.66], [0.0, 4.75, 27.61], [-1.58, 1.58, 26.05], [-1.06, 6.85, 26.01], [1.29, 5.29, 25.17], [-1.28, 4.2, 25.17], [-2.29, 6.3, 23.52], [0.22, 7.42, 23.49], [0.0, 4.75, 22.67], [-2.62, 3.65, 22.66], [-1.04, 6.94, 20.95], [-1.58, 1.58, 20.6], [-1.4, 4.39, 20.3], [1.4, 5.11, 20.3], [-4.56, 10.51, 33.34], [-4.93, 5.31, 33.35], [-2.11, 8.96, 32.67], [-4.74, 7.91, 32.53], [-6.33, 4.75, 31.06], [-3.69, 5.8, 30.95], [-3.46, 8.46, 30.15], [-3.92, 3.14, 30.15], [-4.98, 5.26, 28.5], [-4.52, 10.56, 28.49], [-4.75, 7.91, 27.66], [-2.11, 8.97, 27.61], [-3.69, 5.8, 26.05], [-6.33, 4.74, 26.01], [-3.99, 3.18, 25.17], [-3.39, 8.42, 25.17], [-4.44, 10.52, 23.51], [-5.05, 5.3, 23.51], [-2.12, 8.97, 22.73], [-4.75, 7.91, 22.79], [-6.33, 4.75, 20.69], [-3.67, 5.82, 21.23], [-3.5, 8.37, 20.39], [-4.23, 3.32, 20.34], [-0.34, 2.07, 33.34], [-7.04, 9.53, 33.35], [-7.38, 6.86, 32.67], [2.64, 5.8, 32.53], [1.06, 2.64, 31.06], [-5.8, 10.02, 30.95], [-8.73, 6.35, 30.15], [-6.03, 7.36, 30.15], [-7.09, 9.47, 28.5], [-0.3, 2.12, 28.49], [2.64, 5.8, 27.66], [-7.38, 6.86, 27.61], [-5.8, 10.02, 26.05], [1.05, 2.63, 26.01], [-6.1, 7.4, 25.17], [-8.67, 6.31, 25.17], [-0.23, 2.07, 23.49], [-7.21, 9.52, 23.52], [-7.38, 6.85, 22.73], [2.62, 5.84, 22.67], [1.04, 2.56, 20.95], [-5.82, 10.0, 21.23], [-8.43, 6.17, 20.34], [-5.99, 7.45, 20.39]], "largest_force_eV_per_A": 0.049}, "run_times": ["structure search with the learned potential PET-MAD and D3 (168 atoms): 245 s on 16 vCPUs (AMD EPYC).", "r²SCAN+rVV10 relaxation of a slab in our DFT code, 5 runs (72 to 168 atoms): 54 to 555 s each on 16 vCPUs (AMD EPYC, Intel Xeon).", "r²SCAN+rVV10 single point of a slab in our DFT code, 2 runs (168 atoms): 342 to 631 s each on 60 vCPUs (Intel Xeon).", "r²SCAN+rVV10 single point of a slab in our DFT code, 3 runs (72 to 96 atoms): 57 to 150 s each on 16 vCPUs (AMD EPYC, Intel Xeon)."]}